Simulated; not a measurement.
{"property": "XPS core-level shifts at a defect", "host": "quartz-type GeO₂", "formula": "GeO2", "space_group": "P3_121", "defect": "a vacancy of Ge", "symbol": "v_Ge(0)", "charge": 0, "series": ["Core-level shifts of the host's atoms around native defects in quartz-type GeO₂"], "method": "Every value is calculated by DFT, and not measured, in the plane-wave PAW program VASP 6.6.1. The cell has 126 sites, on a lattice from r²SCAN in our DFT code, with one mean-value k-point, a cutoff of 410 eV, a finer grid for the density than usual and the PAW files Ge_d_GW and O. The start is the lowest state of this charge in an earlier search of many sites, shapes and spins, in r²SCAN and HSE06. Its relaxation is in the meta-GGA r²SCAN, as a closed shell. That state's bonds, charges and core levels are used to choose at most three atoms, within 5.5 Å of the defect. On that structure, r²SCAN, the screened hybrid HSE06 and the GGA PBEsol give each one's binding energy as the difference of two total energies (ΔSCF), without and with a whole core hole. Its electron leaves the cell, the valence electrons relax, and the atoms and the other core electrons are held. The hole has no spin, and there is no spin–orbit coupling. Such an energy holds a constant of the PAW file, so only its shift is given, from a reference in the same supercell. Our own code aligns each cell with the perfect one by its far atoms' core levels, and takes out the potential of a charged defect's images, as Kumagai and Oba's point charges (Phys. Rev. B 89, 195205) in the crystal's calculated static permittivity. Bader charges are from critic2, with the smooth valence density summed in the whole density's basins, so they can differ from all-electron ones. The warm-ups start from neutral atoms' density, which in a charged cell draws a harmless warning from VASP's mixer (BRMIX).", "definitions": "A positive shift is to a higher binding energy. It's that between two peaks of one sample, with one Fermi level, in the limit of few defects. A defect that moves the Fermi level also moves all the peaks together, which isn't counted. A charged defect's own potential is counted, with no screening by free carriers or by a nearby defect of the other sign. The initial-state part is from the Kohn–Sham core level in the ground state, and the screening part is the rest, which is negative where the electrons screen the hole better than at the reference. The final state is the one that an SCF with a closed shell reached, and there are no satellites, widths or intensities. Few atoms lie beside a dilute defect, so a shift doesn't show that its peak could be seen. A small v is a vacancy.", "lab_check": "This method missed its lab check, whose mark was a mean miss of 25%. On 36 shifts of a host's atom with one or two known bonds changed, r²SCAN's mean miss was 0.63 eV, or 56% of the measured shifts' mean size (59% in HSE06 and 52% in PBEsol). Of the 34 that were measured at 0.3 eV or more, it gave 33 the right sign and 1 almost no shift, but it gave the smaller shift of Si–H in silicon the wrong sign. All are lines of O, C, Si, Ge or As, so no metal's line was checked, and none was measured at a lone defect in a bulk crystal. They are of the same bond at a surface, at an interface or in a film, where its strain, screening and charge differ. Our shift was too large in 13 of the 14 where our defect was charged (mostly O–H), and too small in 15 of the 22 where it was neutral. On 6 shifts between two forms of a guest, mostly in heavily doped or implanted samples, r²SCAN's mean miss was 2.55 eV (89%), with every sign right. Most of that miss is from two shifts in SiO₂ between forms of opposite charge, which it made about 2.5 times too large.", "known_error": "In our tests in r²SCAN, a cell about twice as large moved 35 shifts at 16 charged defects by a mean 0.02 eV (1.5% of their mean size) and at most 0.08, and 12 shifts at 6 neutral ones by a mean 0.04 eV (6%) and at most 0.15, at a deep defect in silicon. A cutoff of 600 eV with harder PAW files for the light elements moved 20 shifts by a mean 0.01 eV (0.7%). Like atoms' core levels in the perfect cells differ by up to 0.04 eV, and mostly by under 0.01, so a shift of under 0.1 eV means little. Searching 61 defects again, with three times the random moves, found a lower state at 7 of their 183 stable charges (4%).", "lines": [{"line": "O 1s", "atom": "O1", "which": "part of the defect itself, on no site of O's own or sharing one", "neighbours_in_r²SCAN": "2 O at 1.42 to 1.48 Å", "Bader_charge_in_r²SCAN_e": -0.05, "against": "the line of O in the perfect crystal", "shift_eV": {"r²SCAN": 3.24, "HSE06": 3.34, "PBEsol": 3.2}, "agreement_between_methods": "The three methods agree on the sign. They span 0.14 eV, or 4% of their mean size.", "parts_in_r²SCAN_eV": {"initial_state": 3.15, "screening": 0.09}, "alignment_and_images_included_in_r²SCAN_eV": -0.09, "reference_sites_in_r²SCAN": [{"neighbours": "2 Ge at 1.75 to 1.76 Å", "Bader_charge_e": -1.26}]}, {"line": "O 1s", "atom": "O9", "which": "of the O at and around the defect, the one with the largest negative initial-state shift, which is on or near a site of its own, 2.5 Å from the nearest part of the defect", "neighbours_in_r²SCAN": "2 Ge at 1.72 to 1.73 Å", "Bader_charge_in_r²SCAN_e": -1.28, "against": "the line of O in the perfect crystal", "shift_eV": {"r²SCAN": -0.32, "HSE06": -0.33, "PBEsol": -0.28}, "agreement_between_methods": "The three methods agree on the sign. They span 0.05 eV, or 16% of their mean size.", "parts_in_r²SCAN_eV": {"initial_state": -0.38, "screening": 0.06}, "alignment_and_images_included_in_r²SCAN_eV": -0.09, "reference_sites_in_r²SCAN": [{"neighbours": "2 Ge at 1.75 to 1.76 Å", "Bader_charge_e": -1.26}]}, {"line": "Ge 2p", "atom": "Ge6", "which": "of the Ge at and around the defect, the one with the largest initial-state shift, which is on or near a site of its own, 1.7 Å from the nearest part of the defect", "neighbours_in_r²SCAN": "4 O at 1.73 to 1.82 Å", "Bader_charge_in_r²SCAN_e": 2.48, "against": "the line of Ge in the perfect crystal", "shift_eV": {"r²SCAN": 0.23, "HSE06": 0.29, "PBEsol": 0.2}, "agreement_between_methods": "The three methods agree on the sign. They span 0.09 eV, or 37% of their mean size.", "parts_in_r²SCAN_eV": {"initial_state": 0.35, "screening": -0.12}, "alignment_and_images_included_in_r²SCAN_eV": -0.09, "reference_sites_in_r²SCAN": [{"neighbours": "4 O at 1.75 to 1.76 Å", "Bader_charge_e": 2.52}]}], "structure_in_r²SCAN": {"shape": "One O lies between the sites, with 2 O at 1.42 to 1.48 Å. One O lies between the sites, with 2 Ge at 1.80 to 1.82 Å. A 2-fold site of O is empty, 2.93 Å from the O and 1.11 Å from the O. A 4-fold site of Ge is empty, 1.18 Å from the O and 1.60 Å from the O. A 2-fold site of O is empty, 1.62 Å from the O and 2.05 Å from the O. Those two atoms are 2.61 Å apart.", "largest_force_eV_per_Å": 0.03, "triplet_above_the_closed_shell_at_this_structure_and_k_point_eV": 2.97, "nearest_and_most_shifted_atoms": {"columns": "atom, x, y and z (Å from the defect's middle), Bader charge (e), and initial-state shift (eV; Ge 2p and O 1s) from its own site in the perfect crystal, or for one of the defect's own atoms from its reference", "rows": ["O1 -1.477 0.108 0.084 -0.05 +3.15", "O2 1.104 -0.252 -0.068 -1.19 -0.11", "Ge3 1.847 -0.315 -1.705 +2.51 +0.25", "O4 -1.322 -0.136 -1.306 -0.58 +1.60", "O5 -1.090 1.516 0.293 -0.62 +1.16", "Ge6 0.942 -1.673 1.059 +2.48 +0.35", "O7 -0.364 -2.785 1.680 -1.22 +0.07", "O8 1.701 1.071 -2.844 -1.25 +0.02", "O9 1.962 -2.609 0.020 -1.28 -0.38", "Ge10 -2.942 0.027 -2.111 +2.47 +0.17", "O11 3.600 -0.465 -1.523 -1.25 -0.10", "O12 -3.859 0.810 -0.848 -1.24 +0.01", "Ge13 -2.090 2.206 1.627 +2.48 +0.12", "O14 1.571 -1.423 2.678 -1.26 -0.10", "O15 1.243 -1.668 -2.642 -1.27 -0.08", "O16 -3.221 1.030 2.238 -1.26 -0.01", "O17 1.976 1.217 2.310 -1.26 -0.26", "O18 3.891 -4.108 -0.876 -1.26 -0.19"]}, "primitive_cell_Å": ["4.9873 0.0000 0.0000", "-2.4936 4.3191 0.0000", "0.0000 0.0000 5.6746"], "supercell_matrix": [[0, 1, -2], [2, -1, 0], [-3, -2, 0]], "nearest_image_Å": 12.4}, "run_times": ["r²SCAN relaxation in VASP, with core levels and a triplet's single point (125 atoms): 1,263 s on 16 vCPUs (AMD EPYC).", "r²SCAN relaxation of the perfect cell in VASP, with core levels (126 atoms): 855 s on 16 vCPUs (AMD EPYC).", "r²SCAN single point in VASP, and its Bader charges in critic2, 2 runs (125 to 126 atoms): 401 to 512 s each on 16 vCPUs (AMD EPYC, Intel Xeon).", "r²SCAN single points without a core hole and with each, in VASP, from a semilocal warm-up, 3 runs (125 to 126 atoms): 599 to 880 s each on 16 vCPUs (AMD EPYC).", "HSE06 single point without a core hole, in VASP, from a semilocal warm-up, 2 runs (125 to 126 atoms): 979 to 1,327 s each on 16 vCPUs (AMD EPYC).", "HSE06 single point with a core hole, in VASP, from a semilocal warm-up, 5 runs (125 to 126 atoms): 1,235 to 2,065 s each on 16 vCPUs (AMD EPYC, Intel Xeon).", "PBEsol single points without a core hole and with each, in VASP, from a semilocal warm-up, 3 runs (125 to 126 atoms): 282 to 562 s each on 16 vCPUs (AMD EPYC).", "PBEsol single point without a core hole, in VASP, from a semilocal warm-up (126 atoms): 123 s on 16 vCPUs (AMD EPYC)."]}